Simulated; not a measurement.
{"formula": "La15YIn4", "space_group": "P4/mmm", "property": "orbital make-up of the electronic states", "method": {"name": "r²SCAN, with Löwdin's projections of the states", "program": "our DFT code", "known_error": "In our tests on 61 crystals, our DFT code and VASP agreed within 0.05 eV on a centre and 1 point on a share nine times in ten, but another choice of orbitals often changes a share by 10 to 60% of itself, and typically moves a centre by 0.1 eV, or by 0.3 for an early metal's d and 0.7 for a metal's p."}, "notes": ["Our DFT code projects the states on free atoms' orbitals, made orthogonal by Löwdin's method, and our own script averages over energy, so counts and shares are approximate.", "The remaining notes are on the crystal's structure and ground state.", "r²SCAN can give a metal moments that are too large, or that the real one lacks, and can choose the wrong order."], "values": {"filled_shells": null, "shares_at_the_fermi_level_percent": null}, "structure": {"cell": {"a": 5.117, "c": 25.689}, "sites": [["La", "1a", 0, 0, 0], ["La", "2e", 0, 0.5, 0.5], ["La", "2g", 0, 0, 0.2045], ["La", "2g", 0, 0, 0.4045], ["La", "4i", 0, 0.5, 0.1063], ["La", "4i", 0, 0.5, 0.3039], ["Y", "1c", 0.5, 0.5, 0], ["In", "2h", 0.5, 0.5, 0.2066], ["In", "2h", 0.5, 0.5, 0.4018]], "relaxed_in": "r²SCAN", "starting_structure": "a calculated one from the Alexandria database"}, "ground_state": {"method": "r²SCAN", "program": "our DFT code", "energy_above_hull_meV_per_atom": 16, "magnetic_order": "antiferromagnetic"}, "notes_on_the_results": {"notes": ["A run for this analysis departs from the ground state's: a moment differs by 0.25 μB. So one of the two isn't converged, or they are in different states. For that reason its figures, which follow, don't count as the crystal's values. Filled states per atom, of the shells that this analysis covers, with their centre, and in brackets their mean energies around the 10% and the 90% mark: La 5d, 2.3 electrons at −0.99 eV (−2.87 to −0.20); La 4f, 0.1 electrons at −0.69 eV (−1.87 to −0.10); Y 4d, 1.8 electrons at −0.78 eV (−1.52 to −0.17); In 5s, 1.2 electrons at −5.16 eV (−5.51 to −4.48); In 5p, 2.1 electrons at −1.21 eV (−2.04 to −0.37). Energies are from the Fermi level, and states are counted down to −12 eV, or −17 for La 5d, Y 4d, In 5s and In 5p. A shell may have gaps between its marks, and a little weight in a distant band can pull either one far out. The d shells of La and Y are wide enough to take in part of their neighbours' states, so their counts can be too high. The f shell of La is empty in the free atom, so what is counted in it is mixed in from other states, and depends much on the projection.", "A run for this analysis departs from the ground state's: a moment differs by 0.25 μB. So one of the two isn't converged, or they are in different states. For that reason its figures, which follow, don't count as the crystal's values. States at the Fermi level, per eV and per atom of each element: La 5d 1.190, La 4f 0.117, Y 4d 0.953, In 5s 0.012 and In 5p 0.512. So the states there are 73% La 5d, 7% La 4f, 4% Y 4d, 8% In 5p and 7% in other orbitals. The d shells of La and Y are wide enough to take in part of their neighbours' states, so their shares can be too high. The f shell of La is empty in the free atom, so its share depends much on the projection. All the states, of both spins, per eV and atom: 1.218 at the Fermi level. Below it they average 1.171 over 0.3 eV and 1.332 over 1.5 eV, and above it 1.365 and 1.495. Within 1.5 eV of the Fermi level, and averaged over about 0.1 eV, that density is highest (2.17) at +1.10 eV. It is lowest (1.11) at −0.25 eV."]}, "run_times": {"this_property": ["Our DFT code, r²SCAN single point with density of states, 2 runs (40 atoms, 5×5×5 k-mesh, 9×9×9 k-mesh for the density of states, spin-polarised): 24 to 34 min each on 16 vCPUs (AMD EPYC).", "Our DFT code, r²SCAN single point with density of states, 2 runs (40 atoms, 8×8×8 k-mesh, 9×9×9 k-mesh for the density of states, spin-polarised): 40 to 43 min each on 32 vCPUs (Intel Xeon).", "Together these used 60 vCPU-hours."]}}